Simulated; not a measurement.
{"title": "A matched pair for the selective deposition of Co: CoCp₂, with AcOH as the inhibitor, on Ru(0001) and on SiOCH", "precursor": "CoCp₂ [bis(cyclopentadienyl)cobalt]", "inhibitor": "AcOH [acetic acid]", "co-reactant": "H₂ [hydrogen]", "series": ["Selective deposition: each precursor, after AcOH [acetic acid], on two surfaces. The first is bare Ru(0001), and the second is methylated amorphous SiO₂ (a model of SiOCH), with 2.8 Si–CH₃ and 1.4 OH per nm²", "Selective deposition: CoCp₂ [bis(cyclopentadienyl)cobalt], after each inhibitor, on two surfaces. The first is bare Ru(0001), and the second is methylated amorphous SiO₂ (a model of SiOCH), with 2.8 Si–CH₃ and 1.4 OH per nm²"], "method": "Plane-wave PAW DFT, on periodic slabs. Learned potentials quenched any glass and proposed the poses and paths, and r²SCAN+rVV10 refined the lowest, so it gives the structures, bond lengths and charges. The other functionals' energies are single points on those structures, with hybrids only where the slab has a gap. A lower pose or path may exist, and only a few sorts of first reaction were searched. On a layer those were up to three sorts at what is left of the surface, and one attack on the inhibitor.", "known_errors": "Such calculations failed our test of whether they predict a measured selectivity. A kinetic rule, which we fixed beforehand, turned their energies into a call of growth on one surface, on the other, or with no selectivity. It was right for 22 of 50 published cases (44%), where always saying “no selectivity” is right for 25. Of the 25 selective cases it got 6 and had 3 backwards, and it called 9 of the other 25 selective. Where all the functionals agreed it was right for 19 of 38. On 24 further cases it got 11, as does that same guess. This tests the slabs, the energies and that rule together, and says nothing of any one energy's accuracy. The simpler comparisons of rates that are given here weren't tested themselves, and neither they nor the methods' agreement should be read as a forecast of whether or where a film grows. Each surface is one small, ideal patch, which is taken to stay as it is. A rate is that of the most reactive site that was found, however scarce, so a face with few such sites can seem as reactive as one with many. Steps, grain boundaries, dirt, later reactions, the precursor's decomposition in the gas and the growth of nuclei are left out, so a ratio of first steps' rates isn't a film's selectivity. This method's transition states missed our check against measurements: r²SCAN+rVV10 put 18 of 19, mostly of small molecules on silicon and metals, lower against the gas than experiments do, and was off by 0.38 eV on average (76% of their mean size, or 3.7 decades in a rate at 250 °C), and rev-vdW-DF2 by 0.30 eV (59%). A second check judged r²SCAN+rVV10's mean errors by pass marks that we fixed beforehand. Its measurements are mostly of small molecules, and its desorptions mostly of weakly bound ones, near 200 K. The 55 free-energy barriers to desorption from metals were 22% off, mostly too high, which passes, but is no better than guessing one value for all (rev-vdW-DF2 was 30% off, mostly too low, and misses). Without Au and Ag r²SCAN+rVV10's error is 32%, which would miss. The 31 on bare oxides and graphite were 18% off, which passes (rev-vdW-DF2 was 29% off, and misses). The 20 prefactors of desorption were 1.5 decades off, mostly too high, which only just passes, but is no better than guessing one value for all. The 16 free-energy barriers to a first reaction on metals were 26% off, mostly too low, which misses (rev-vdW-DF2 was 26% off, mostly too low, and misses). The 14 free-energy barriers to a layer's decomposition on metals were 51% off, mostly too high, which misses, and is no better than guessing one value for all (rev-vdW-DF2 was 50% off, and misses). The worst was four times too high, in a perfect layer that left its fragments no free site, and 3 more layers gave no value. The 10 chances that a precursor reacts at a collision were 4.2 decades off, too high in 8, which misses, and is no better than guessing one value for all (rev-vdW-DF2 was 4.0 decades off, too high in 8, and misses). About half of those references are our estimates from the dose that saturates a face, whereas the calculation is for its best site. The 12 chances that H₂ or CH₄ reacts at a collision with a metal were 1.6 decades off, too high in 12, which passes (rev-vdW-DF2 was 1.0 decades off, too high in 10, and passes). The 43 full layers' densities were 27% off, which misses. On metals the outcome was right for 42 of 43 molecules that react on heating, and 18 of 27 that leave whole, which misses. Another 5 of its slowest cases hadn't ended. No rate was checked for a precursor of Mo, Ru or Hf, on a native oxide, or for any precursor on a layer. The SiOCH slab may not be in its lowest form. ", "definitions": "Energies are electronic ones, in eV, with no zero-point term. A binding energy, a top and a reaction energy count from the surface and the molecule apart, and are negative where they lie lower. A reaction's top is its highest saddle, or what stands in for one, and its products may lie higher still. Its barrier is that top above the whole molecule's bound state, as it's given. No barrier was searched between that state and the gas or a path's start, so the desorption barrier is taken as the binding's size. A reaction's values are those of the site where its path was followed, and its product may lie lower at another. A table of the fastest reaction's rates takes each method's own fastest at each temperature. But on a layer each reaction's way in from the gas was followed too, and gives the top where it's the harder step. A layer's loss counts from the intact layer, with any co-reactant apart. It's that of one of the better-held molecules, so a weaker one may go sooner, and the last ones later. A method that has no value for it is given r²SCAN+rVV10's in the fates. Those and the uptakes are a freshly dosed layer's, before any co-reactant. A star marks what is bound to the surface, and ·H a molecule or ligand that has taken up a hydrogen.", "rates": {"about": "Rates are by transition-state theory, from each named method's energies on r²SCAN+rVV10's structures, with a value for each temperature. The spread is the range of the methods' logarithms. rev-vdW-DF2 and optB88-vdW are close kin, so their agreement shows little. Gases are ideal, with their translation, rigid rotation, symmetry number and spin. Calculated vibrations are r²SCAN+rVV10's harmonic ones, of the whole molecule and of the surface's light atoms that it engages. A small imaginary one counts as real, and any under 50 cm⁻¹ is raised to that. Estimated vibrations come from a rule of ours, which turns a gas's rigid motions into soft vibrations and is fitted to calculated ones, so their prefactors are only typical ones. On 919 calculated states, most of them outside that fit, it misses the free energy's thermal part by 12% on average (about 13-fold in a rate at 280 °C), and by far more with bulky ligands, so it's shifted to match a like calculated state where there is one. For a bulky precursor that is bonded or reacting on an insulator's layer, that shift instead comes from fits of ours to how tightly its structure is held, made on about 4,000 calculated states. With each face left out in turn, they miss those states' thermal part by 5% on average (about threefold in a rate at 250 °C). They're less sure in the most crowded states, and at a top that is no saddle. On a conductor's layer the same fits are used, and are less sure, since they were made on insulators. They're corrected there by half of their mean miss on the clean face, for that precursor or else for others. Every site is taken to cover 0.2 nm², to match the calculated one, to ignore its neighbours and to trap each molecule that strikes it while it's empty. Desorption follows from that by detailed balance. “At once” marks a constant over kT/h, about 10¹³ s⁻¹, where this theory fails and no spread is given. A reaction's rate is how fast an unreacted site is converted for good, if that were its only reaction. A product can fall back until its by-product leaves, or until a further step uses it up, which is assumed to take a second. Only the time that a site spends unreacted is counted, so a rate can exceed that step's. A layer's group that leaves as a molecule counts as lost only once it's in the gas. An H atom that splits off an arriving molecule on a metal is assumed not to return. The rate includes the wait for a molecule, so it can't exceed the collisions, and methods that all reach that limit may still differ on the barrier. Tunnelling, other conformers and a weakly bound molecule's free gliding are left out, so the spread isn't the whole error. These are single steps on an ideal face, and not rates of growth.", "celsius": [150, 250, 350], "pressures_Pa": {"precursor": 10, "inhibitor": 100, "co-reactant": 100}}, "surfaces": {"Ru(0001)": {"is": "bare Ru(0001)", "work_function_eV": {"r²SCAN+rVV10": 5.15}}, "SiOCH": {"is": "methylated amorphous SiO₂ (a model of SiOCH), with 2.8 Si–CH₃ and 1.4 OH per nm²", "note": "This is one patch of 1.5 nm² of one glass, whose sites differ from each other and from other patches'. It has strained small rings, and hollows about 5 Å deep. Its methyls are all on top, where a real low-k film also has them inside, and often pores.", "slab's_band_edges_from_the_vacuum_eV": {"r²SCAN+rVV10": {"highest_filled": -7.73, "lowest_empty": -1.43}, "HSE06-D3(BJ)": {"highest_filled": -8.57, "lowest_empty": -1.24}}}}, "precursor_on_the_clean_surfaces": {"Ru(0001)": {"cell": "1.01 nm², 64 atoms before the gas, 3×3 k-points and 510 eV", "whole_molecule": {"held_by": "4 bonds between its C and the face's Ru", "shortest_distances_Å": {"its C to the face's Ru": 2.24}, "its_most_stretched_bond": "C–C, by 4%", "bader_charge_of_the_bound_molecule_e": -0.08, "binding_energy_eV": {"r²SCAN+rVV10": -1.92, "optB88-vdW": -1.56}, "vibrations": "calculated", "desorption": {"log10_prefactor_per_second_at_250_C": 16.9, "log10_rate_constant_per_second": {"r²SCAN+rVV10": [-5.5, -1.2, 1.7], "rev-vdW-DF2": [-2.4, 1.3, 3.8], "optB88-vdW": [-1.2, 2.3, 4.6], "spread": [4.3, 3.5, 2.9]}}}, "fastest_reaction_by_r²SCAN+rVV10_at_250_C": {"equation": "CoCp₂ → C₁₀H₉Co* + H*, by C–H scission", "sort": "scission of one of its C–H bonds", "lengths_at_its_top_Å": {"C–H, parting": 1.45}, "bader_charge_of_the_gas's_atoms_at_its_end_e": -0.34, "reaction_energy_eV": {"r²SCAN+rVV10": -2.55, "rev-vdW-DF2": -2.33, "optB88-vdW": -2.18, "spread": "0.37 eV (15%)"}, "vibrations": "calculated", "log10_prefactor_per_second_at_250_C": 12.2}, "other_reactions": [{"equation": "CoCp₂ → Co(C₅H₅)* + C₅H₅*", "doubts": ["Some of these results are doubtful; see the notes after them."], "r²SCAN+rVV10": {"reaction_energy_eV": -4.29}, "notes_on_the_results": {"doubts": ["Its saddle is DFT's version of a proposed path's top, and wasn't joined to the reactants and the product, so a higher one may lie on the way.", "On its path the molecule comes near its periodic image, so the values include that contact."]}}]}, "SiOCH": {"cell": "1.45 nm², 109 atoms before the gas, 1×1 k-points and 540 eV", "whole_molecule": {"held_by": "no bond or hydrogen bond, going by distances", "shortest_distances_Å": {"its Co to the face's H": 2.72}, "bader_charge_of_the_bound_molecule_e": 0.03, "binding_energy_eV": {"r²SCAN+rVV10": -0.69, "rev-vdW-DF2": -0.6, "optB88-vdW": -0.83, "HSE06-D3(BJ)": -0.74, "spread": "0.23 eV (33%)"}, "vibrations": "calculated", "desorption": {"log10_prefactor_per_second_at_250_C": 17.1, "log10_rate_constant_per_second": {"r²SCAN+rVV10": [10.3, 11.6, 12.5], "rev-vdW-DF2": [11.4, 12.5, "at once"], "optB88-vdW": [8.7, 10.3, 11.4], "HSE06-D3(BJ)": [9.7, 11.2, 12.1], "spread": [2.7, 2.2, null]}}}, "fastest_reaction_by_r²SCAN+rVV10_at_250_C": {"equation": "O–H* + CoCp₂ → O–Co(C₅H₅)* + CpH", "doubts": ["Some of these results are doubtful; see the notes after them."], "sort": "exchange of its C₅H₅ with the face's O–H", "lengths_at_its_top_Å": {"O–H, parting": 0.97, "H–C, forming": 1.96, "Co–O, forming": 2.51}, "reaction_energy_with_the_by_product_in_the_gas_eV": {"r²SCAN+rVV10": 0.81, "rev-vdW-DF2": 1.31, "optB88-vdW": 1.03, "HSE06-D3(BJ)": 0.22, "spread": "1.09 eV (135%)"}, "the_same_with_the_product_settled_to_a_lower_form_which_the_rates_do_not_use_eV": {"r²SCAN+rVV10": 0.68, "rev-vdW-DF2": 1.2, "optB88-vdW": 0.87, "HSE06-D3(BJ)": 0.08, "spread": "1.12 eV (165%)"}, "desorption_barrier_of_the_by_product_eV": {"r²SCAN+rVV10": 1.24, "rev-vdW-DF2": 1.6, "optB88-vdW": 1.68, "HSE06-D3(BJ)": 0.57, "spread": "1.11 eV (90%)"}, "vibrations": "calculated", "log10_prefactor_per_second_at_250_C": 13.0, "notes_on_the_results": {"doubts": ["The total spin changes on its way, and that crossing wasn't calculated."]}}}}, "inhibitor_on_the_clean_surfaces": {"Ru(0001)": {"cell": "1.01 nm², 64 atoms before the gas, 3×3 k-points and 540 eV", "whole_molecule": {"held_by": "1 bond between its O and the face's Ru", "shortest_distances_Å": {"its O to the face's Ru": 2.15}, "its_most_stretched_bond": "O–H, by 4%", "bader_charge_of_the_bound_molecule_e": -0.04, "binding_energy_eV": {"r²SCAN+rVV10": -1.11, "rev-vdW-DF2": -0.92, "optB88-vdW": -0.95, "spread": "0.19 eV (17%)"}, "vibrations": "calculated", "desorption": {"log10_prefactor_per_second_at_250_C": 16.7, "log10_rate_constant_per_second": {"r²SCAN+rVV10": [4.2, 6.6, 8.2], "rev-vdW-DF2": [6.4, 8.4, 9.7], "optB88-vdW": [6.1, 8.1, 9.5], "spread": [2.2, 1.8, 1.5]}}}, "fastest_reaction_by_r²SCAN+rVV10_at_250_C": {"equation": "AcOH → OAc* + H*, by O–H scission", "doubts": ["Some of these results are doubtful; see the notes after them."], "sort": "scission of its O–H bond", "lengths_at_its_top_Å": {"O–H, parting": 1.25}, "bader_charge_of_the_gas's_atoms_at_its_end_e": -0.89, "vibrations": "calculated and estimated", "log10_prefactor_per_second_at_250_C": 12.8, "notes_on_the_results": {"doubts": ["Its reaction energy is that of a lower form of the product, to which no way was calculated."]}}, "other_reactions": [{"equation": "AcOH → C₂H₃O₂* + H*, by C–H scission", "doubts": ["Some of these results are doubtful; see the notes after them."], "notes_on_the_results": {"doubts": ["Its reaction energy is that of a lower form of the product, to which no way was calculated."]}}]}, "SiOCH": {"cell": "1.45 nm², 109 atoms before the gas, 1×1 k-points and 540 eV", "doubts": ["Some of these results are doubtful; see the notes after them."], "whole_molecule": {"held_by": "1 hydrogen bond between its O and the face's H and 1 hydrogen bond between its H and the face's O", "shortest_distances_Å": {"its O to the face's H": 1.76, "its H to the face's O": 1.98}, "bader_charge_of_the_bound_molecule_e": 0.01, "binding_energy_eV": {"r²SCAN+rVV10": -0.85, "rev-vdW-DF2": -0.79, "optB88-vdW": -0.95, "HSE06-D3(BJ)": -0.86, "ωB97M-V": -0.85, "spread": "0.16 eV (19%)"}, "vibrations": "calculated", "desorption": {"log10_prefactor_per_second_at_250_C": 17.1, "log10_rate_constant_per_second": {"r²SCAN+rVV10": [8.2, 9.9, 11.1], "rev-vdW-DF2": [8.9, 11.5], "optB88-vdW": [7.0, 8.9, 10.2], "HSE06-D3(BJ)": [8.1, 9.9, 11.0], "ωB97M-V": [8.2, 9.9, 11.1]}}}, "fastest_reaction_by_r²SCAN+rVV10_at_250_C": {"equation": "OH* + AcOH → OAc* + H₂O", "sort": "condensation of its O–H with the face's O–H group", "lengths_at_its_top_Å": {"O–H, parting": 1.18, "Si–O, parting": 1.8, "H–O, forming": 1.21, "Si–O, forming": 1.83}, "reaction_energy_with_the_by_product_in_the_gas_eV": {"r²SCAN+rVV10": 0.08, "rev-vdW-DF2": 0.09, "optB88-vdW": 0.02, "HSE06-D3(BJ)": 0.06, "ωB97M-V": 0.04, "spread": "0.07 eV"}, "desorption_barrier_of_the_by_product_eV": {"r²SCAN+rVV10": 0.4, "rev-vdW-DF2": 0.36, "optB88-vdW": 0.4, "HSE06-D3(BJ)": 0.39, "ωB97M-V": 0.37, "spread": "0.04 eV (10%)"}, "vibrations": "calculated", "log10_prefactor_per_second_at_250_C": 11.6}, "other_reactions": [{"equation": "AcOH → OAc* + H*, by O–H scission, opening one of the face's Si–O bonds", "notes_on_the_results": {"doubts": ["At 250 °C its product mostly falls back."]}}], "notes_on_the_results": {"doubts": ["The search for poses also met a reacted state (AcOH → C₂H₄O₂(CH₃)*, with what it took from the face in brackets) at about -1.0 eV in r²SCAN+rVV10, below the bound molecule and every product on the surface that is given. No path to it is given, so the molecule may be held more firmly than these values and rates suggest."]}}}, "inhibitor_layers": {"Ru(0001)": {"form": "a layer of C₂H₃O₂ from AcOH, held by O–Ru bonds (AcOH → C₂H₃O₂* + ½ H₂)", "molecules_in_the_cell": 12, "molecules_per_nm2": 7.6, "height_Å": 4.6, "bonds_to_the_face": {"O–Ru": {"for_each_molecule": 2.0, "mean_Å": 2.08}}, "share_of_the_face_hidden_from_above": 0.99, "widest_opening_from_above_Å": 0.4, "widest_opening_with_one_missing_Å": 2.1, "energy_of_adding_the_first_eV": {"r²SCAN+rVV10": -1.55, "rev-vdW-DF2": -1.35, "optB88-vdW": -1.44, "spread": "0.20 eV (13%)"}, "loss_by_heat": {"equation": "C₂H₃O₂* → C₂H₃O* + O*", "doubts": ["An acid's layer on a metal may also decompose by C–H scission, which wasn't searched, and so may go far sooner than this.", "Some of these results are doubtful; see the notes after them."], "reaction_energy_eV": {"r²SCAN+rVV10": 2.07, "rev-vdW-DF2": 2.01, "optB88-vdW": 2.04, "spread": "0.06 eV (3%)"}, "vibrations": "calculated and estimated", "log10_rate_of_crossing_its_top_per_molecule_per_second": {"r²SCAN+rVV10": [-19.1, -12.9, -8.7], "rev-vdW-DF2": [-18.3, -8.2], "optB88-vdW": [-19.3, -13.0, -8.8]}, "notes_on_the_results": {"doubts": ["By r²SCAN+rVV10 at 250 °C its product mostly falls back, so its rate of crossing is an upper limit on its decomposing by this path.", "In C₂H₃O₂* → C₂H₃O* + O* nothing was followed to the gas. Its products lie where the path ended, which may be far above their lowest places. So the molecule may decompose nearly as fast as it crosses that top."]}}, "loss_by_H₂": {"equation": "C₂H₃O₂* + H₂ → AcOH + H*", "doubts": ["Some of these results are doubtful; see the notes after them."], "reaction_energy_with_the_by_product_in_the_gas_eV": {"r²SCAN+rVV10": 1.78, "rev-vdW-DF2": 1.55, "optB88-vdW": 1.76, "spread": "0.23 eV (13%)"}, "vibrations": "calculated", "notes_on_the_results": {"doubts": ["This is of H₂'s binding. The face has rearranged under the bound molecule, in that 1 of its Ru–O bonds parted. The binding includes that, and no barrier to it was searched for."]}}}, "SiOCH": {"form": "a layer of C₂H₃O₂ from AcOH, held by O–Si bonds, in place of some of the face's OH (AcOH + OH* → C₂H₃O₂* + H₂O)", "doubts": ["Some of these results are doubtful; see the notes after them."], "molecules_in_the_cell": 1, "molecules_per_nm2": 0.7, "height_Å": 2.2, "bonds_to_the_face": {"O–Si": {"for_each_molecule": 1.0}}, "share_of_the_face_hidden_from_above": 0.12, "widest_opening_from_above_Å": 12.2, "face's_protons_left_in_the_cell": {"O–H": 1}, "energy_of_adding_the_first_eV": {"r²SCAN+rVV10": 0.01, "rev-vdW-DF2": 0.06, "optB88-vdW": -0.03, "HSE06-D3(BJ)": 0.01, "ωB97M-V": -0.04, "spread": "0.10 eV"}, "loss_by_H₂": {"equation": "C₂H₃O₂* + H₂ → AcOH + H*", "reaction_energy_with_the_by_product_in_the_gas_eV": {"r²SCAN+rVV10": 1.08, "rev-vdW-DF2": 0.92, "HSE06-D3(BJ)": 0.93, "ωB97M-V": 1.06}, "vibrations": "calculated"}, "notes_on_the_results": {"doubts": ["The layer that we call full hides 12% of the face, not counting the face's own groups, and has an opening 12.2 Å wide. Molecules in another form might fill that."]}}}, "precursor_on_a_full_layer": {"Ru(0001)": {"cell": "1.57 nm², with 184 atoms in the slab and its layer, 2×2 k-points and a cutoff of 540 eV", "whole_molecule": {"held_by": "no bond or hydrogen bond, going by distances", "shortest_distances_Å": {"its C to an inhibitor's H": 2.82}, "height_of_its_Co_above_the_undisturbed_layer's_highest_heavy_atom_Å": 4.7, "bader_charge_of_the_bound_molecule_e": 0.04, "binding_energy_eV": {"r²SCAN+rVV10": -0.36, "rev-vdW-DF2": -0.3, "optB88-vdW": -0.45, "spread": "0.15 eV (42%)"}, "vibrations": "estimated", "desorption": {"log10_rate_constant_per_second": {"r²SCAN+rVV10": ["at once", "at once", "at once"], "rev-vdW-DF2": ["at once", "at once", "at once"], "optB88-vdW": [12.4, "at once", "at once"]}}}}, "SiOCH": {"cell": "1.45 nm², with 114 atoms in the slab and its layer, 1×1 k-points and a cutoff of 540 eV", "whole_molecule": {"held_by": "no bond or hydrogen bond, going by distances", "shortest_distances_Å": {"its C to an inhibitor's H": 2.64}, "height_of_its_Co_above_the_undisturbed_layer's_highest_heavy_atom_Å": 1.5, "bader_charge_of_the_bound_molecule_e": 0.02, "binding_energy_eV": {"r²SCAN+rVV10": -0.59, "rev-vdW-DF2": -0.54, "optB88-vdW": -0.75, "HSE06-D3(BJ)": -0.63, "spread": "0.21 eV (36%)"}, "vibrations": "estimated", "desorption": {"log10_prefactor_per_second_at_250_C": 16.2, "log10_rate_constant_per_second": {"r²SCAN+rVV10": [11.6], "rev-vdW-DF2": [11.0, 12.0, 12.7], "optB88-vdW": [8.6, 10.0, 11.0], "HSE06-D3(BJ)": [10.0, 11.2, 12.0]}}}}}, "precursor_on_a_layer_with_one_molecule_missing": {"Ru(0001)": {"cell": "1.57 nm², with 177 atoms in the slab and its layer, 2×2 k-points and a cutoff of 540 eV", "not_searched": ["The products of scission of its Co–C₅H₅ bond didn't keep their bonds as DFT relaxed them.", "The products of an attack at the O that anchors the inhibitor, with a ligand going to the face's Ru didn't keep their bonds as DFT relaxed them."], "whole_molecule": {"held_by": "no bond or hydrogen bond, going by distances", "shortest_distances_Å": {"its H to an inhibitor's H": 2.08}, "height_of_its_Co_above_the_undisturbed_layer's_highest_heavy_atom_Å": 2.9, "bader_charge_of_the_bound_molecule_e": 0.09, "binding_energy_eV": {"r²SCAN+rVV10": -0.45, "rev-vdW-DF2": -0.34, "optB88-vdW": -0.55, "spread": "0.21 eV (47%)"}, "vibrations": "estimated", "desorption": {"log10_rate_constant_per_second": {"r²SCAN+rVV10": [12.5, "at once", "at once"], "rev-vdW-DF2": ["at once", "at once", "at once"], "optB88-vdW": [11.2, 12.9]}}}, "fastest_reaction_by_r²SCAN+rVV10_at_250_C": {"equation": "CoCp₂ → C₁₀H₉Co* + H*, by C–H scission", "doubts": ["Some of these results are doubtful; see the notes after them."], "sort": "scission of one of its C–H bonds", "lengths_at_its_top_Å": {"C–H, parting": 1.68}, "reaction_energy_eV": {"r²SCAN+rVV10": 1.38, "rev-vdW-DF2": 1.73, "optB88-vdW": 1.55, "spread": "0.35 eV (25%)"}, "vibrations": "estimated", "log10_prefactor_per_second_at_250_C": 10.2, "notes_on_the_results": {"doubts": ["By r²SCAN+rVV10 at 250 °C its H could return within a second, so its rate holds only if that H is carried off."]}}}, "SiOCH": "The cell holds one molecule, so this is the clean surface."}, "comparison": {"about": "These are calculated steps on ideal slabs, and no forecast of whether or where a film grows, even where the methods agree. A rule that we built on such steps called 22 of 50 published cases of selective deposition rightly (44%), where always saying “no selectivity” gets 25. What follows comes from the same states as the rates above. The precursor's uptake is how often an empty site gains it for at least a second. Where the bound molecule stays that long, every collision is assumed to count, less any that a calculated saddle before that state turns back. Otherwise it's the collisions times the chance of its likeliest reaction that leaves its central atom there. It has a range where a product can fall back or carry that atom off, or where the whole molecule, if it ignored its neighbours, would fill most sites but leaves within a second, as the further step that uses that state up takes a second or no time. Where r²SCAN+rVV10 has a by-product leave within that second, its calculated exit is the further step, and gives no range. By our own criterion the inhibitor stays where a lone molecule takes the layer's form within 100 s at 100 Pa, and then can't return to the gas within a second. A form that loses an H to a metal, or an acidic one to a bare metallic nitride's N or a metal's adsorbed O (whose hop to the metal is assumed), stays instead unless it's over 0.2 eV uphill in free energy, with that H adsorbed or gone as H₂ at 0.1 Pa, and always where we lack the H's energy. The layer is then taken to be complete, unless heat removes one of its molecules, or takes one over the top of a scission on a metal (other than a β hydrogen's), within a second, which may only thin it, and the precursor then has no rate. Nor has it where a form that wouldn't last crosses such a top, or loses one of two fragments other than H, sooner than it returns to the gas. Otherwise, where no form stays the surface is taken to be clean, though a few molecules may still break there, and where only another form does, whose layer wasn't calculated, the precursor has no rate. A layer is full by our own cut-off on what a further molecule gains, and a missing molecule's site is as it was before the inhibitor came. Further bonds, cross-links and reactions of a molecule's leftover ligands are left out, and only a few sorts of loss were searched. A form that has given off a by-product is assumed not to return, though on a hydroxylated oxide it might, by taking a neighbouring OH's proton.", "the_inhibitor's_fate": {"Ru(0001)": {"note": "These leave out a possible way of decomposing, which wasn't searched.", "r²SCAN+rVV10": ["stays", "stays", "stays"], "rev-vdW-DF2": ["stays", "stays", "stays"], "optB88-vdW": ["stays", "stays", "stays"]}, "SiOCH": {"note": "These leave out its decomposition, which has no calculated rate.", "r²SCAN+rVV10": ["stays", "stays", "stays"], "rev-vdW-DF2": ["stays", "stays", "stays"], "optB88-vdW": ["stays", "stays", "stays"], "HSE06-D3(BJ)": ["stays", "stays", "stays"], "ωB97M-V": ["stays", "stays", "stays"]}}, "log10_of_the_precursor's_uptake_on_Ru(0001)_over_that_on_SiOCH": {"without the inhibitor": {"r²SCAN+rVV10": [11.0, 9.7, 8.8], "rev-vdW-DF2": [15.3, 10.3], "optB88-vdW": [11.9, 9.6, 8.0]}}, "at_250_C": {"the inhibitor": "By r²SCAN+rVV10, on Ru(0001) the inhibitor stays, and on SiOCH it stays. On Ru(0001) the layer may decompose far sooner than calculated, by a scission that wasn't searched. On SiOCH the layer that we call full hides only 12% of the face, not counting any groups of the face's own. On SiOCH no rate is given for the layer's loss by heat.", "without the inhibitor": "By r²SCAN+rVV10, on Ru(0001) the precursor binds by 1.9 eV and stays, and is assumed to be taken up at every collision, which is an upper limit, as any barrier on its way in is left out. On SiOCH the precursor is taken up by reacting (O–H* + CoCp₂ → O–Co(C₅H₅)* + CpH), at about 10^-5 s⁻¹. Its calculated uptake is at least tenfold faster on Ru(0001) by all 3 methods."}}, "run_times": {"about": "Measured hours of all the calculations that this pair draws on, most of which other records share. A card is a GPU.", "programs": ["dft", "dft", "PET-MAD-S 1.6.0", "dft-python", "simple-dftd3 1.7"], "r²SCAN+rVV10": {"core_hours": 3027.7, "card_hours": 0.59}, "rev-vdW-DF2": {"core_hours": 215.67}, "optB88-vdW": {"core_hours": 229.86}, "HSE06-D3(BJ)": {"core_hours": 68.47, "card_hours": 0.1}, "ωB97M-V": {"core_hours": 32.5, "card_hours": 0.17}, "searches, and other runs": {"core_hours": 750.27, "card_hours": 0.23}}}